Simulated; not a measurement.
{"series": "On α-AlF₃(01-12) at its fivefold site, Al(CH₃)₂L hands one L to one Al atom, and leaves with one of the surface's halogen atoms", "what_changes": "the ligand L", "about": "These values are gathered from the members' own records, and the series may have further members that aren't given here. A pair of members is compared in the methods that have both. The methods disagree on it if two put it in opposite orders, each by more than any stated margin, and it's otherwise too close to tell if one is within that margin. Signs are counted likewise. A percentage is null where the mean size is within the margin. Agreement between methods doesn't show that they're right.", "quantities": [{"quantity": "the largest rise on the whole way from the reactants to the products, any desorption included, in eV", "methods_and_checks": ["A model of a step in thermal atomic layer etching. Materials and reagents are varied systematically, so this pair needn't be a known or workable etch. A star marks what is bound to the surface. Each gas is the one written molecule, though some would condense or form dimers, as those of Al and Ga do strongly. Plane-wave PAW DFT on slabs in the DFT code, with no zero-point terms. A learned potential proposed the structures, r²SCAN+rVV10 converged them, and any other method is a single point on those. This sort missed our check against the temperatures at which chlorosilanes begin to exchange Cl for F on fluoride powders, which tests only an order. Over 14 cases, the path's highest point over the free reagent in r²SCAN+rVV10 put 16 of 22 like pairs (73%) in the measured order, where the mark was 75% and chance gives 50%. No other reagent or sort of surface was tested. Si(CH₃)₄, which doesn't react, lay above SiCl₄ on 5 of the 5 fluorides that have both values, where the mark was 5 of 6. No single step's measured barrier was found. RPBE has no dispersion term, so can put a state that dispersion binds, as it does a large adsorbed molecule, far too high. The methods' agreement is therefore also counted without it. A search with twice the effort and another seed led DFT to a highest saddle or a product over 0.1 eV lower in 8 of 28 repeated cases (by up to 1.19 eV), and to another sort of outcome in 3. On bare oxides alone, it found a lower one in 4 of 7. "], "members": [{"member": "CH₃", "note": "F* + Al(CH₃)₃ → CH₃* + AlF(CH₃)₂. Al goes to a terminal F that isn't bonded to that Al atom. In r²SCAN+rVV10 it is the leaving molecule's desorption (with any later settling of the surface), after the exchange, from the most strongly bound state that a separate search found, into which no path was calculated. Along the path alone it's 2.66 eV. No saddle was found on its path. Its own record lists a doubt.", "r²SCAN+rVV10": 3.14, "HSE06-D3(BJ)": 2.98, "rev-vdW-DF2": 2.73, "RPBE": 1.86, "ωB97M-V": 3.04}, {"member": "Cl", "note": "F* + AlCl(CH₃)₂ → Cl* + AlF(CH₃)₂. Al goes to a terminal F that isn't bonded to that Al atom. Once the gas had left, the ligand moved to another atom. In r²SCAN+rVV10 it is the leaving molecule's desorption (with any later settling of the surface), after the exchange, from the most strongly bound state that a separate search found, into which no path was calculated. Along the path alone it's 2.36 eV. No saddle was found on its path. Its own record lists a doubt.", "r²SCAN+rVV10": 2.94, "HSE06-D3(BJ)": 2.78, "rev-vdW-DF2": 2.55, "RPBE": 1.67, "ωB97M-V": 2.85}, {"member": "H", "note": "F* + AlH(CH₃)₂ → H* + AlF(CH₃)₂. Al goes to a bridging F of the same Al atom. In r²SCAN+rVV10 this path's own products lie 0.8 eV above the saddle. In r²SCAN+rVV10 another proposed path, which wasn't followed, has a saddle 1.7 eV lower. Its own record lists a doubt.", "r²SCAN+rVV10": 2.97, "HSE06-D3(BJ)": 2.78, "rev-vdW-DF2": 2.52, "RPBE": 2.14, "ωB97M-V": 2.85}], "agreement": {"margin": 0.03, "all methods but RPBE": {"on_each_member's_sign": {"agree": 3, "disagree": 0}, "on_each_pair's_order": {"agree": 2, "disagree": 0, "too_close_to_tell": 1}}, "all methods": {"on_each_member's_sign": {"agree": 3, "disagree": 0}, "on_each_pair's_order": {"agree": 1, "disagree": 1, "too_close_to_tell": 1}}, "HSE06-D3(BJ) against r²SCAN+rVV10": {"on_each_member's_sign": {"agree": 3, "disagree": 0}, "on_each_pair's_order": {"agree": 2, "disagree": 0, "too_close_to_tell": 1}, "mean_difference": -0.17, "mean_absolute_difference_as_percent_of_the_mean_size": 5.6, "mean_absolute_difference_in_changes_between_members_as_percent_of_their_mean_size": 15.0}, "rev-vdW-DF2 against r²SCAN+rVV10": {"on_each_member's_sign": {"agree": 3, "disagree": 0}, "on_each_pair's_order": {"agree": 2, "disagree": 0, "too_close_to_tell": 1}, "mean_difference": -0.417, "mean_absolute_difference_as_percent_of_the_mean_size": 13.8, "mean_absolute_difference_in_changes_between_members_as_percent_of_their_mean_size": 30.0}, "ωB97M-V against r²SCAN+rVV10": {"on_each_member's_sign": {"agree": 3, "disagree": 0}, "on_each_pair's_order": {"agree": 2, "disagree": 0, "too_close_to_tell": 1}, "mean_difference": -0.103, "mean_absolute_difference_as_percent_of_the_mean_size": 3.4, "mean_absolute_difference_in_changes_between_members_as_percent_of_their_mean_size": 15.0}, "RPBE against r²SCAN+rVV10": {"on_each_member's_sign": {"agree": 3, "disagree": 0}, "on_each_pair's_order": {"agree": 1, "disagree": 1, "too_close_to_tell": 1}, "mean_difference": -1.13, "mean_absolute_difference_as_percent_of_the_mean_size": 37.3, "mean_absolute_difference_in_changes_between_members_as_percent_of_their_mean_size": 225.0}}}, {"quantity": "the adsorption energy, in eV", "methods_and_checks": ["A model of a step in thermal atomic layer etching. Materials and reagents are varied systematically, so this pair needn't be a known or workable etch. A star marks what is bound to the surface. Each gas is the one written molecule, though some would condense or form dimers, as those of Al and Ga do strongly. Plane-wave PAW DFT on slabs in the DFT code, with no zero-point terms. A learned potential proposed the structures, r²SCAN+rVV10 converged them, and any other method is a single point on those. This sort missed our check against the temperatures at which chlorosilanes begin to exchange Cl for F on fluoride powders, which tests only an order. Over 14 cases, the path's highest point over the free reagent in r²SCAN+rVV10 put 16 of 22 like pairs (73%) in the measured order, where the mark was 75% and chance gives 50%. No other reagent or sort of surface was tested. Si(CH₃)₄, which doesn't react, lay above SiCl₄ on 5 of the 5 fluorides that have both values, where the mark was 5 of 6. No single step's measured barrier was found. RPBE has no dispersion term, so can put a state that dispersion binds, as it does a large adsorbed molecule, far too high. The methods' agreement is therefore also counted without it. A search with twice the effort and another seed led DFT to a highest saddle or a product over 0.1 eV lower in 8 of 28 repeated cases (by up to 1.19 eV), and to another sort of outcome in 3. On bare oxides alone, it found a lower one in 4 of 7. "], "members": [{"member": "CH₃", "note": "F* + Al(CH₃)₃ → CH₃* + AlF(CH₃)₂. The gas is bound as an adduct, by its Al to the surface's F. Its own record lists a doubt.", "r²SCAN+rVV10": -1.95, "HSE06-D3(BJ)": -1.83, "rev-vdW-DF2": -1.63, "RPBE": -0.65, "ωB97M-V": -1.87}, {"member": "Cl", "note": "No reliable value was found."}, {"member": "H", "note": "F* + AlH(CH₃)₂ → H* + AlF(CH₃)₂. The gas is bound as an adduct, by its Al to the surface's F. Its own record lists a doubt.", "r²SCAN+rVV10": -2.55, "HSE06-D3(BJ)": -2.47, "rev-vdW-DF2": -2.27, "RPBE": -1.5, "ωB97M-V": -2.44}], "agreement": {"margin": 0.03, "all methods but RPBE": {"on_each_member's_sign": {"agree": 2, "disagree": 0}, "on_each_pair's_order": {"agree": 1, "disagree": 0}}, "all methods": {"on_each_member's_sign": {"agree": 2, "disagree": 0}, "on_each_pair's_order": {"agree": 1, "disagree": 0}}, "HSE06-D3(BJ) against r²SCAN+rVV10": {"on_each_member's_sign": {"agree": 2, "disagree": 0}, "on_each_pair's_order": {"agree": 1, "disagree": 0}, "mean_difference": 0.1, "mean_absolute_difference_as_percent_of_the_mean_size": 4.4, "mean_absolute_difference_in_changes_between_members_as_percent_of_their_mean_size": 6.7}, "rev-vdW-DF2 against r²SCAN+rVV10": {"on_each_member's_sign": {"agree": 2, "disagree": 0}, "on_each_pair's_order": {"agree": 1, "disagree": 0}, "mean_difference": 0.3, "mean_absolute_difference_as_percent_of_the_mean_size": 13.3, "mean_absolute_difference_in_changes_between_members_as_percent_of_their_mean_size": 6.7}, "ωB97M-V against r²SCAN+rVV10": {"on_each_member's_sign": {"agree": 2, "disagree": 0}, "on_each_pair's_order": {"agree": 1, "disagree": 0}, "mean_difference": 0.095, "mean_absolute_difference_as_percent_of_the_mean_size": 4.2, "mean_absolute_difference_in_changes_between_members_as_percent_of_their_mean_size": 5.0}, "RPBE against r²SCAN+rVV10": {"on_each_member's_sign": {"agree": 2, "disagree": 0}, "on_each_pair's_order": {"agree": 1, "disagree": 0}, "mean_difference": 1.17, "mean_absolute_difference_as_percent_of_the_mean_size": 52.2, "mean_absolute_difference_in_changes_between_members_as_percent_of_their_mean_size": 41.7}}}, {"quantity": "the reaction energy, in eV", "methods_and_checks": ["A model of a step in thermal atomic layer etching. Materials and reagents are varied systematically, so this pair needn't be a known or workable etch. A star marks what is bound to the surface. Each gas is the one written molecule, though some would condense or form dimers, as those of Al and Ga do strongly. Plane-wave PAW DFT on slabs in the DFT code, with no zero-point terms. A learned potential proposed the structures, r²SCAN+rVV10 converged them, and any other method is a single point on those. This sort missed our check against the temperatures at which chlorosilanes begin to exchange Cl for F on fluoride powders, which tests only an order. Over 14 cases, the path's highest point over the free reagent in r²SCAN+rVV10 put 16 of 22 like pairs (73%) in the measured order, where the mark was 75% and chance gives 50%. No other reagent or sort of surface was tested. Si(CH₃)₄, which doesn't react, lay above SiCl₄ on 5 of the 5 fluorides that have both values, where the mark was 5 of 6. No single step's measured barrier was found. RPBE has no dispersion term, so can put a state that dispersion binds, as it does a large adsorbed molecule, far too high. The methods' agreement is therefore also counted without it. A search with twice the effort and another seed led DFT to a highest saddle or a product over 0.1 eV lower in 8 of 28 repeated cases (by up to 1.19 eV), and to another sort of outcome in 3. On bare oxides alone, it found a lower one in 4 of 7. "], "members": [{"member": "CH₃", "note": "F* + Al(CH₃)₃ → CH₃* + AlF(CH₃)₂. Its own record lists a doubt.", "r²SCAN+rVV10": 0.71, "HSE06-D3(BJ)": 0.72, "rev-vdW-DF2": 0.62, "RPBE": 0.78, "ωB97M-V": 0.66}, {"member": "Cl", "note": "F* + AlCl(CH₃)₂ → Cl* + AlF(CH₃)₂. Once the gas had left, the ligand moved to another atom. A first search with the ligand held on the reacting atom put it 0.6 eV higher in r²SCAN+rVV10. Its own record lists a doubt.", "r²SCAN+rVV10": 0.14, "HSE06-D3(BJ)": 0.1, "rev-vdW-DF2": 0.11, "RPBE": 0.21, "ωB97M-V": 0.1}, {"member": "H", "note": "F* + AlH(CH₃)₂ → H* + AlF(CH₃)₂. Its own record lists a doubt.", "r²SCAN+rVV10": 0.42, "HSE06-D3(BJ)": 0.32, "rev-vdW-DF2": 0.25, "RPBE": 0.07, "ωB97M-V": 0.41}], "agreement": {"margin": 0.03, "all methods but RPBE": {"on_each_member's_sign": {"agree": 3, "disagree": 0}, "on_each_pair's_order": {"agree": 3, "disagree": 0}}, "all methods": {"on_each_member's_sign": {"agree": 3, "disagree": 0}, "on_each_pair's_order": {"agree": 2, "disagree": 1}}, "HSE06-D3(BJ) against r²SCAN+rVV10": {"on_each_member's_sign": {"agree": 3, "disagree": 0}, "on_each_pair's_order": {"agree": 3, "disagree": 0}, "mean_difference": -0.0433, "mean_absolute_difference_as_percent_of_the_mean_size": 11.8, "mean_absolute_difference_in_changes_between_members_as_percent_of_their_mean_size": 19.3}, "rev-vdW-DF2 against r²SCAN+rVV10": {"on_each_member's_sign": {"agree": 3, "disagree": 0}, "on_each_pair's_order": {"agree": 3, "disagree": 0}, "mean_difference": -0.0967, "mean_absolute_difference_as_percent_of_the_mean_size": 22.8, "mean_absolute_difference_in_changes_between_members_as_percent_of_their_mean_size": 24.6}, "ωB97M-V against r²SCAN+rVV10": {"on_each_member's_sign": {"agree": 3, "disagree": 0}, "on_each_pair's_order": {"agree": 3, "disagree": 0}, "mean_difference": -0.0333, "mean_absolute_difference_as_percent_of_the_mean_size": 7.9, "mean_absolute_difference_in_changes_between_members_as_percent_of_their_mean_size": 7.0}, "RPBE against r²SCAN+rVV10": {"on_each_member's_sign": {"agree": 3, "disagree": 0}, "on_each_pair's_order": {"agree": 2, "disagree": 1}, "mean_difference": -0.07, "mean_absolute_difference_as_percent_of_the_mean_size": 38.6, "mean_absolute_difference_in_changes_between_members_as_percent_of_their_mean_size": 73.7}}}]}